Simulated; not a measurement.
{"formula": "C5H9NS2", "space_group": "P-1", "property": "relaxed structure and formation energy", "method": {"name": "r²SCAN+rVV10", "program": "dft", "known_error": "On molecular and organic crystals with hydrogen in our tests, none with a Hubbard U, it put 14 formation energies 0.1 eV per atom below their measured enthalpies, and made volumes 5% too small, on average. Its competing phases and elements may have used any of our builds. Put on one zero, their energies agreed within 0.13 meV per atom in nine of ten, but about one magnetic run in fifty ended in another state."}, "notes": ["The hull is built from a list of measured and predicted phases of these elements, in the same method. Most of those were relaxed by a learned potential and then loosely by DFT, which in a few left the potential's cell as it was.", "The formation energy leaves out zero-point energy, which matters with so much hydrogen, and in our tests those of compounds rich in N–H bonds lay 0.06 to 0.19 eV per atom below their measured enthalpies.", "The cohesive energy is relative to free atoms, and not to free molecules.", "An organic compound can lie far above the hull and still keep, since its bonds change only over high barriers.", "The groups are judged by their atoms' distances, and leave out bonds to metals.", "A label such as C1 counts that element's sites, in the structure's order.", "The formation energy is relative to graphite, H₂ molecules, N₂ molecules and orthorhombic S₈.", "Another structure of this formula may hold other molecules, as an isomer does, and then isn't a form of the same compound.", "In a crystal of molecules, the gap in r²SCAN+rVV10 was typically 35 to 45% narrower than by G₀W₀ in our tests."], "caution": "Some of these results are doubtful; see the notes after them.", "structure": {"cell": {"a": 6.446, "b": 7.456, "c": 7.89, "alpha": 91.26, "beta": 71.96, "gamma": 73.69}, "sites": [["C", "2i", 0.0299, 0.0405, 0.2726], ["C", "2i", 0.0465, 0.235, 0.312], ["C", "2i", 0.1754, 0.4518, 0.6986], ["C", "2i", 0.2126, 0.2927, 0.1538], ["C", "2i", 0.4599, 0.224, 0.1462], ["H", "2i", 0.013, 0.9697, 0.8501], ["H", "2i", 0.1032, 0.9906, 0.6185], ["H", "2i", 0.1011, 0.2409, 0.4305], ["H", "2i", 0.1921, 0.9335, 0.2567], ["H", "2i", 0.1945, 0.2462, 0.0279], ["H", "2i", 0.3186, 0.642, 0.5628], ["H", "2i", 0.4294, 0.7331, 0.9701], ["H", "2i", 0.4797, 0.2784, 0.2678], ["H", "2i", 0.4828, 0.9297, 0.8638], ["N", "2i", 0.1747, 0.6219, 0.6521], ["S", "2i", 0.1015, 0.5509, 0.1814], ["S", "2i", 0.4031, 0.2598, 0.6495]], "relaxed_in": "r²SCAN+rVV10", "before_relaxation": {"source": "a measured one from the Crystallography Open Database", "space_group": "P-1", "cell": {"a": 6.576, "b": 7.517, "c": 8.227, "alpha": 89.88, "beta": 70.69, "gamma": 74}, "sites": [["C", "2i", 0.0306, 0.0573, 0.2647], ["C", "2i", 0.0444, 0.2464, 0.3084], ["C", "2i", 0.1797, 0.4454, 0.6957], ["C", "2i", 0.2063, 0.3148, 0.1628], ["C", "2i", 0.4466, 0.2487, 0.1477], ["H", "2i", 0.0223, 0.9395, 0.8391], ["H", "2i", 0.0811, 0.9797, 0.6318], ["H", "2i", 0.0989, 0.2305, 0.4117], ["H", "2i", 0.1855, 0.9628, 0.2351], ["H", "2i", 0.2179, 0.2575, 0.0466], ["H", "2i", 0.3196, 0.646, 0.5902], ["H", "2i", 0.46, 0.6971, 0.9541], ["H", "2i", 0.4639, 0.2907, 0.2589], ["H", "2i", 0.4989, 0.8929, 0.8723], ["N", "2i", 0.174, 0.6134, 0.6515], ["S", "2i", 0.0893, 0.5642, 0.1846], ["S", "2i", 0.4042, 0.2606, 0.6486]]}}, "values": {"formation_energy_eV_per_atom": -0.126, "energy_above_hull_meV_per_atom": 99, "cohesive_energy_eV_per_atom": 4.27, "band_gap_eV": 3.21, "gap_is_direct": false, "least_direct_gap_eV": 3.39, "density_g_per_cm3": 1.42, "volume_Å3_per_atom": 10.1, "magnetic_order": "none", "covalent_groups_of_non_metals_per_formula_unit": {"C5H9NS2": 1}, "dimensions_of_bonding": 0, "is_polar": false, "nearest_neighbours_Å": {"H–N": 1.03, "C–H": 1.09, "C–N": 1.33, "C–S": 1.67}, "neighbours": {"C1 and C5": "3 H at 1.09 Å and 1 C at 1.51 to 1.52 Å", "C2": "1 H at 1.10 Å, 1 N at 1.46 Å and 2 C at 1.52 and 1.53 Å", "C3": "1 N at 1.33 Å and 2 S at 1.67 and 1.75 Å", "C4": "1 H at 1.10 Å, 2 C at 1.51 and 1.53 Å (C–C–C 114°) and 1 S at 1.84 Å", "H1, H2, H3, H4, H5, H7, H8 and H9": "1 C at 1.09 to 1.10 Å", "H6": "1 N at 1.03 Å, facing 1 S at 2.34 Å (N–H···S 169°)", "N": "1 H at 1.03 Å and 2 C at 1.33 and 1.46 Å (C–N–C 118°)", "S1": "2 C at 1.75 and 1.84 Å (92° apart)", "S2": "1 C at 1.67 Å"}, "lowest_mixture_of_other_formulas": [{"formula": "CH4", "space_group": "I-43m", "share_of_atoms": 0.368, "formation_energy_eV_per_atom": -0.258, "structure_is_from": "the Materials Project"}, {"formula": "(NH4)2S5", "space_group": "P2_1/c", "share_of_atoms": 0.331, "formation_energy_eV_per_atom": -0.3, "structure_is_from": "the Materials Project"}, {"formula": "C", "share_of_atoms": 0.221}, {"formula": "(NH4)2S", "space_group": "Fm-3m", "share_of_atoms": 0.081, "formation_energy_eV_per_atom": -0.377, "structure_is_from": "OQMD"}], "energy_above_that_mixture_meV_per_atom": 99}, "measured": ["Measured at 293 K: a = 6.576 Å, b = 7.517 Å, c = 8.227 Å, α = 89.88°, β = 70.69° and γ = 74.00° (Laknifli et al., Acta Crystallographica C, 1995; COD 2004195). The relaxed volume is 6.4% smaller. In the measured cell, the relaxed fractional coordinates put every atom but H within 0.19 Å of its measured place, and every H within 0.29 Å. A measured place of H is often rough, above all where it was found with X-rays, which hardly see H and put it too near the atom that it is bonded to.", "Measured: volume 10.80 Å³/atom (293 K, diffraction)."], "notes_on_the_results": {"notes": ["DFT reaches this structure both by itself and after a learned potential has taken the relaxation's first steps. No distortion of lower symmetry was looked for, except any that an order of spins or orbitals brings, so the crystal may be unstable against one.", "Its volume ends 6% smaller than in the measured structure from which it began. The calculation leaves out thermal and zero-point expansion.", "The strongest bonds, judged by their lengths, form separate C₅H₉NS₂ groups, and the shortest contact between those is H–H at 2.30 Å. Between atoms other than H it is N–S at 3.36 Å.", "Another structure of this formula, a measured one (COD 2004196) in space group P2_1/c, lies 1 meV per atom above the crystal, which counts as a tie, and has nearly the same volume.", "The relaxed crystal is itself among the listed phases, and the Materials Project or the COD lists a sample in its space group.", "No moments survive from a start with parallel spins.", "The band gap is indirect, from the zone-boundary point k = (0, 0.5, 0) to the zone-boundary point k = (0.5, 0.5, 0.5). The least direct gap lies at a point near k = (0.52, 0.32, 0.59). Here k is in the reciprocal axes of the conventional cell."]}, "run_times": {"relaxation_and_ground_state": ["The learned potential PET-MAD, first guess at the structure, which DFT may not use (34 atoms): 22 s on 4 vCPUs (Intel Xeon).", "r²SCAN+rVV10 single point, 2 runs (34 atoms, spin-polarised): 11 s (36 k-points) and 12 s (24 k-points) on 16 vCPUs (Intel Xeon).", "r²SCAN+rVV10 relaxation, 4 runs (34 atoms): from 7 s (18 k-points, 3 steps) to 29 s (36 k-points, 12 steps) on 16 vCPUs (Intel Xeon), summing to 69 s.", "r²SCAN+rVV10 single point with band energies, 3 runs (34 atoms, 36 k-points): from 5 s (bands at 30 k-points) to 14 s (bands at 146 k-points) on 16 vCPUs, summing to 25 s.", "Together these used 33 vCPU-minutes."]}}